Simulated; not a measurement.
{"formula": "Sc5Ru4Au", "space_group": "P4/mmm", "property": "Mössbauer parameters", "of": {"nucleus": "197Au"}, "method": {"name": "r²SCAN", "program": "dft", "known_error": "Those of linear gold(I) were 11 to 38% too small, and those of square-planar gold(III) up to 1.9 mm/s off, most of all where the measured one is near zero."}, "notes": ["Spin–orbit coupling is left out, which can move the gradients at and beside Au. In our tests it moved some heavy elements' by next to nothing, and Bi's in Bi₂Se₃ by over half.", "The line was fitted to shifts from −1.47 to +2.45 mm/s, so one outside that range may be further off."], "structure": {"cell": {"a": 3.232, "c": 16.122}, "sites": [["Sc", "1a", 0, 0, 0], ["Sc", "2g", 0, 0, 0.195], ["Sc", "2g", 0, 0, 0.3875], ["Ru", "2h", 0.5, 0.5, 0.0993], ["Ru", "2h", 0.5, 0.5, 0.2984], ["Au", "1d", 0.5, 0.5, 0.5]], "relaxed_in": "r²SCAN", "starting_structure": "a calculated one from the Open Quantum Materials Database"}, "values": {"sites": {"Au": {"isomer_shift_mm_per_s": null, "quadrupole_splitting_mm_per_s": -2.23, "Vzz_1e21_V_per_m2": -21.0, "asymmetry": 0, "Vzz_axis": "along c (towards a neighbouring Ru)"}}}, "ground_state": {"method": "r²SCAN", "program": "dft", "energy_above_hull_meV_per_atom": 5, "magnetic_order": "none"}, "notes_on_the_results": {"notes": ["The parameters are for atoms at rest. Velocities are for the γ ray of 77.3 keV. The splitting has the sign of eQVzz, for the ground level's tabulated quadrupole moment Q of +547 mb (Stone, IAEA, INDC(NDS)-0833, 2021).", "At Au the isomer shift comes out as +5.91 mm/s.", "By Löwdin's projections in the DFT code, Au's d orbitals hold 9.61 electrons, and dxy + dx²−y² − (dxz + dyz)/2 − dz² is +0.04, with z along the axis of Vzz. These counts move charge from anions to cations, so they compare only between sites with like neighbours, and to about 0.03 electron. A positive imbalance makes Vzz more positive, but uneven p orbitals, which aren't counted, often outweigh it.", "The isomer shift is against a source in Pt, from the density at the nucleus by a straight line that is fitted to the measured shifts of 12 sites. It misses those by nearly a fifth of their range, so the shift isn't given as a value."]}, "run_times": {"this_property": ["r²SCAN single point with electric field gradients (10 atoms, 2,352 k-points): 2.6 min on 4 vCPUs (Intel Xeon).", "r²SCAN single point with electric field gradients on a coarser k-mesh as a check (10 atoms, 1,176 k-points): 65 s on 4 vCPUs (Intel Xeon).", "r²SCAN single point (10 atoms, 512 k-points): 27 s on 4 vCPUs (AMD EPYC).", "Together these used 16 vCPU-minutes."]}}